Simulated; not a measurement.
{"formula": "Y6SnSe5", "space_group": "C2/m", "property": "plasma frequency and Fermi velocity", "method": {"name": "r²SCAN+rVV10", "program": "The DFT code and BoltzTraP2 26.3.1", "known_error": "In our tests on 28 metals, its plasma frequencies missed the measured ones by 13% in the median and were mostly too high, most of all in the magnets Fe and FeSn, at 1.7 and 2.6 times the measured."}, "notes": ["BoltzTraP2 interpolated the bands from 4578 irreducible k-points. The sums over the Fermi surface are at 300 K, without spin–orbit coupling. The plasma frequency is Drude's, unscreened. All electrons are taken to have one mean free path λ, which isn't calculated. Correlations that make electrons heavier are left out."], "structure": {"cell": {"a": 7.144, "b": 12.357, "c": 7.131, "beta": 109.47}, "sites": [["Y", "4i", 0.2533, 0, 0.747], ["Y", "8j", 0.2465, 0.3314, 0.7452], ["Sn", "2a", 0, 0, 0], ["Se", "2d", 0, 0.5, 0.5], ["Se", "4g", 0, 0.3328, 0], ["Se", "4h", 0, 0.1653, 0.5]], "relaxed_in": "r²SCAN+rVV10", "starting_structure": "a calculated one from the Alexandria database"}, "values": {"plasma_frequency_eV": 4.27, "rms_fermi_velocity_1e5_m_per_s": 6.6, "resistivity_times_mean_free_path_1e-16_ohm_m2": 18.7, "lowest_plasma_frequency_eV": 4.15, "highest_plasma_frequency_eV": 4.48, "resistivity_times_mean_free_path_along_best_axis_1e-16_ohm_m2": 17.3, "resistivity_times_mean_free_path_along_worst_axis_1e-16_ohm_m2": 19.7}, "ground_state": {"method": "r²SCAN+rVV10", "program": "dft", "energy_above_hull_meV_per_atom": 4, "magnetic_order": "none"}, "notes_on_the_results": {"notes": ["The plasma frequency is 4.48 eV at 4° from [101], 4.17 along b and 4.15 at 4° from [10−1], with a root mean square of 4.27. On their own k-mesh, these sums have 0.40 states per eV and atom at the Fermi level.", "The resistivity times λ is 17.3 × 10⁻¹⁶ Ω m² at 5° from [101], 19.2 along b and 19.7 at 5° from [10−1], with a harmonic mean of 18.7."]}, "run_times": {"this_property": ["r²SCAN+rVV10 single point with band energies, 11 runs (12 atoms, 180 k-points): from 15 s (bands at 88 k-points) to 96 s (bands at 1,526 k-points) on 16 vCPUs (AMD EPYC), summing to 8.0 min.", "BoltzTraP2, band interpolation and Boltzmann transport, 4 runs (12 atoms, 6 bands): from 5 s (88 irreducible k-points) to 15 s (1,550 irreducible k-points) on 4 vCPUs (AMD EPYC), summing to 33 s.", "BoltzTraP2, band interpolation and Boltzmann transport (12 atoms, 6 bands, 4,578 irreducible k-points): 48 s on 32 vCPUs (AMD EPYC).", "Together these used 2.6 vCPU-hours."]}}